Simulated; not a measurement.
{"formula": "C4H12B10O4", "space_group": "P-1", "property": "spin–orbit splittings at the band edges", "method": {"name": "r²SCAN with spin–orbit coupling", "program": "dft", "known_error": "In our tests on 11 semiconductors with no atom heavier than tellurium, r²SCAN's split-off energies were typically 5% under the measured ones (in Carrier and Wei, arXiv:cond-mat/0403409), while its gaps are usually too narrow, and its spin splittings have had only one test against measurement (Sakano et al., arXiv:1205.3005)."}, "notes": ["The bands, and so the gap, were made self-consistent with spin–orbit coupling, with no atom moved.", "The crystal has an inversion, which with time reversal keeps every level twofold, so no band's spins are split.", "Coordinates of k are in the reciprocal axes of the conventional cell.", "The remaining notes are on the crystal's structure and ground state.", "In a crystal of molecules, the gap in r²SCAN+rVV10 was typically 35 to 45% narrower than by G₀W₀ in our tests."], "values": {"r²SCAN_gap_without_the_coupling_eV": 4.95, "r²SCAN_gap_with_the_coupling_eV": 4.95, "valence_top_at": "zone-boundary point k = (0.5, 0.5, 0.5)", "conduction_bottom_at": "zone-boundary point k = (0.5, 0.5, 0.5)", "valence_spin_splitting_meV": 0, "valence_spin_splitting_coefficient_α_eV_Å": 0, "conduction_spin_splitting_meV": 0, "conduction_spin_splitting_coefficient_α_eV_Å": 0}, "structure": {"cell": {"a": 6.504, "b": 6.977, "c": 7.07, "alpha": 78, "beta": 74.83, "gamma": 63.1}, "sites": [["C", "2i", 0.1644, 0.3447, 0.345], ["C", "2i", 0.32, 0.1881, 0.1937], ["H", "2i", 0.0158, 0.3509, 0.9074], ["H", "2i", 0.1031, 0.0501, 0.592], ["H", "2i", 0.1962, 0.6756, 0.7004], ["H", "2i", 0.3883, 0.5769, 0.2548], ["H", "2i", 0.3959, 0.8977, 0.9949], ["H", "2i", 0.4638, 0.2065, 0.5622], ["B", "2i", 0.0196, 0.4021, 0.7368], ["B", "2i", 0.0513, 0.2373, 0.5637], ["B", "2i", 0.1279, 0.5983, 0.6111], ["B", "2i", 0.2259, 0.5547, 0.361], ["B", "2i", 0.2704, 0.3319, 0.5462], ["O", "2i", 0.2602, 0.0576, 0.1598], ["O", "2i", 0.4862, 0.7923, 0.8916]], "relaxed_in": "r²SCAN+rVV10", "starting_structure": "a measured one from the Crystallography Open Database"}, "ground_state": {"method": "r²SCAN+rVV10", "program": "dft", "energy_above_hull_meV_per_atom": 363, "magnetic_order": "none"}, "notes_on_the_results": {"notes": ["Without the coupling, neither edge is a threefold level that lies clear of the other bands, so no split-off energy is given.", "The remaining notes are on the crystal's structure and ground state.", "Its volume ends 5% smaller than in the measured structure from which it began. The calculation leaves out thermal and zero-point expansion."]}, "run_times": {"this_property": ["r²SCAN single point, 2 runs (30 atoms): 6 s (48 k-points) and 12 s (180 k-points) on 16 vCPUs (AMD EPYC).", "r²SCAN single point with band energies, 2 runs (30 atoms, 48 k-points): 8 s (bands at 31 k-points) and 12 s (bands at 154 k-points) on 16 vCPUs (AMD EPYC).", "r²SCAN+SOC single point with band energies (30 atoms, 48 k-points, with a search for the band edges over many further k-points): 14 s on 16 vCPUs (Intel Xeon).", "Together these used 14 vCPU-minutes."]}}